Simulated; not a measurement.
{"subject": "Diffusion of one V adatom on 4H-SiC(0001), with one H on each top Si atom", "series": ["Adatoms on 4H-SiC(0001), with one H on each top Si atom, in which the adatom changes"], "substrate": "The cell has C₄₈H₂₄Si₄₈ and one adatom, in 10.65 × 10.65 Å at 120°, and is 26.3 Å high. The slab was cut from the bulk crystal, with 4 bilayers and an H-capped back. The lowest bilayer and its H are held. Its lattice constants are r²SCAN+rVV10's. It ends on a hexagonally stacked bilayer, which is one of this polytype's two sorts of terrace. The clean slab was relaxed in each semilocal method, also from one random shake, which found nothing lower by over 0.02 eV.", "method": {"r²SCAN+rVV10": "Plane-wave PAW in the DFT code, with a cutoff of 510 eV (the middle of a smooth one), 2 × 2 k-points centred on Γ, Gaussian smearing of 0.01 eV extrapolated to zero, and a dipole correction. Spin is collinear, with a free moment. Each site and saddle is converged to 0.03 eV/Å on DFT's own forces, and each saddle's DFT curvature along its path is negative or nearly zero, unless a doubt says otherwise. Forces had an SCF tolerance of 1e-6 eV an atom, which is looser than the default. Each energy had the default, and the program's search for lower electronic states.", "rev-vdW-DF2": "Converged in the same way in the same cell, with a cutoff of 510 eV. Its points began at r²SCAN+rVV10's, and it had no search of its own for other sites or paths.", "PBEsol": "Converged in the same way in the same cell, with a cutoff of 510 eV. r²SCAN+rVV10's points didn't give its barriers, so it had a search of its own, from those paths.", "HSE06+D3(BJ)": "Single points on r²SCAN+rVV10's structures, at 510 eV, with the search for lower electronic states. D3 has its published weights, under which its coefficients can jump along a path, so the barriers are HSE06's without it. Only each route's highest saddle was repeated.", "search": "The learned potential PET-OMat-S v1.0.0, corrected to this case's 33 r²SCAN+rVV10 points, proposed the structures. From 6 unlike places it found 1 site and traced 1 path between sites. Exchange with the surface's atoms isn't covered. Every energy here is DFT's, but which sites a saddle joins, and the stability of each point in other directions, rest on that corrected potential. Two uncorrected potentials also relaxed starts on and between the surface's caps. DFT tried 1 proposal of theirs, which gave no site under the lowest until then. Routes that stop at a minimum beneath the surface weren't sought.", "left_out": "The energies have no zero-point or thermal part, and no spin–orbit coupling. The cell is neutral, and the surface has no defects but those named."}, "known_errors": ["Against 87 measured barriers on flat faces, mostly of metals, r²SCAN+rVV10's median error is 26% (0.08 eV), more often too high than too low, which misses our mark of 20%. Between cases that share an adatom or a substrate and differ by over 0.1 eV, it has the right order in 169 of 186 pairs, with a mean error of 47% of the mean difference. The measurements have errors too, and those of different laboratories sometimes differ severalfold. Only 9 of them aren't on metals (Ge(001), Si(001), TiO2(110), graphene), and there the median error is 31% (0.09 eV), or 26% in PBEsol.", "Against 26 measured adsorption energies of metal atoms, nearly all on metals, r²SCAN+rVV10's median error is 26% (0.53 eV; always guessing the measured median gives 15%), and it binds too strongly in 21. That misses our mark of 10%.", "A harder search from other starts, begun on another potential, was made for 19 random cases of this sort (4 slower ones, on the less symmetric faces above all, had not ended, and may do worse). It changed 1 of 18 barriers by over 0.03 eV (+0.12 eV), and 3 more had a value in only one of the searches. Rearranged structures are only met by chance, and it met one over 0.1 eV below the usual search's lowest in 4 of those cases. In one its lowest site was 0.1 eV (3%) lower.", "Thicker or wider slabs of this sort weren't tried with an adatom."], "meanings": "An adsorption energy is from the clean slab and the free atom, and is negative where the atom binds. A barrier for hopping is the highest saddle on the lowest route that was found from the adatom's lowest site to a copy of it, less that site's energy. A structure counts as rearranged, and not as a site, if an atom of the slab has left its place, or if the adatom lies over 2 Å below where it would touch the slab from above (by covalent radii). Hydrogen isn't counted in that height, and at a site the hydrogens may have turned, and one may have left its atom, by up to 4.2 Å.", "doubts": ["Some of these results are doubtful; see the notes after them."], "energies_eV": {"barrier for hopping, in the easiest direction": {"r²SCAN+rVV10": 0.147, "rev-vdW-DF2": 0.198, "PBEsol": 0.353, "HSE06": 0.115}, "adsorption energy at the search's lowest site, which is only metastable": {"r²SCAN+rVV10": -1.071, "rev-vdW-DF2": -1.306, "PBEsol": -1.887, "HSE06+D3(BJ)": -1.03}, "adsorption energy in a structure with a surface bond to H opened": {"r²SCAN+rVV10": -1.516, "rev-vdW-DF2": -1.636, "PBEsol": -2.102}}, "agreement_between_methods": ["The barrier for hopping spans 0.238 eV among these 4 methods, or 117% of their mean size.", "The adsorption energy spans 0.857 eV among these 4 methods, or 65% of their mean size.", "The adsorption energy in a structure with a surface bond to H opened spans 0.586 eV among these 3 methods, or 33% of their mean size.", "They agree on the sign of each energy that more than one of them gives."], "rates_per_second": {"about": "At 25, 100, 250 and 400 °C, for crossing one copy of that saddle from the site that its barrier counts from, by transition-state theory with no tunnelling or recrossing. Every method takes r²SCAN+rVV10's prefactors, which treat the adatom alone, on a held slab, as a quantum harmonic oscillator. The prefactors haven't been checked against measurements, and an error of 0.1 eV in a barrier changes a rate 49-fold at 25 °C and 5.6-fold at 400 °C.", "hopping, in the easiest direction": {"prefactor": "6.8e12, 6.7e12, 6.6e12, 6.6e12 (from vibrations of 5.0, 5.0 and 5.2 THz at the site, and 3.5 and 5.5 THz across the saddle)", "note": "The barrier is under 3 kT from 250 °C in HSE06, and from 400 °C in r²SCAN+rVV10. The motion is then no longer by separate hops, and the rate is only a scale.", "r²SCAN+rVV10": "2.2e10, 6.9e10, 2.5e11, 5.2e11", "rev-vdW-DF2": "3.1e9, 1.4e10, 8.2e10, 2.2e11", "PBEsol": "7.3e6, 1.1e8, 2.6e9, 1.5e10", "HSE06": "7.7e10, 1.9e11, 5.2e11, 9.1e11", "fastest_over_slowest": "1.1e4, 1.6e3, 2.0e2, 61"}}, "routes_in_r²SCAN+rVV10": {"barrier for hopping, in the easiest direction": "Routes of this height span the whole plane. On the corrected potential one of them has 1 move, of 3.1 Å, and advances by (0.0, -3.1) Å."}, "sites_and_saddles_in_r²SCAN+rVV10": {"lowest site": {"nearest_neighbours_A": "3 H at 1.92, 1 C at 2.35, 3 Si at 2.52", "height_over_the_clean_slab's_outermost_atom_A": 0.26, "most_displaced_atom_of_the_slab": "H, by 0.15 Å", "adatom's_Bader_charge_e": 0.63, "adatom's_Hirshfeld_moment_muB": 3.7, "cell's_moment_muB": 5.0, "highest_filled_and_lowest_empty_level_at_the_sampled_k_points_from_the_vacuum_eV": {"r²SCAN+rVV10": [-3.58, -3.47], "HSE06+D3(BJ)": [-3.88, -3.21]}, "atoms_around_the_adatom_A": "V 0.00 0.00 0.00; H 0.96 -1.65 -0.20; H -1.91 0.00 -0.20; H 0.96 1.65 -0.20; C 0.00 0.00 -2.35; Si 0.90 -1.56 -1.76; Si -1.80 0.00 -1.77; Si 0.90 1.56 -1.76; H -1.77 -3.07 -0.25; H -1.77 3.07 -0.25; H 3.55 0.00 -0.25; C 0.00 -3.08 -2.37; C -2.67 -1.54 -2.37; C -2.67 1.54 -2.37; C 2.67 -1.54 -2.37; C 0.00 3.08 -2.37; C 2.67 1.55 -2.37; Si -1.77 -3.07 -1.74; Si -1.77 3.07 -1.74; Si 3.54 0.00 -1.74"}, "saddle of the hop": {"energy_over_the_lowest_site_eV": 0.147, "nearest_neighbours_A": "2 H at 1.92, 1 H at 1.94, 2 Si at 2.61, 1 Si at 2.64", "height_over_the_clean_slab's_outermost_atom_A": 0.48, "most_displaced_atom_of_the_slab": "H, by 0.14 Å", "adatom's_Bader_charge_e": 0.6, "adatom's_Hirshfeld_moment_muB": 3.78, "cell's_moment_muB": 5.0, "highest_filled_and_lowest_empty_level_at_the_sampled_k_points_from_the_vacuum_eV": {"r²SCAN+rVV10": [-3.25, -2.9], "HSE06+D3(BJ)": [-3.69, -2.72]}, "adatom's_rough_share_of_the_motion_along_the_path": 0.71, "atoms_around_the_adatom_A": "V 0.00 0.00 0.00; H -0.99 1.60 -0.40; H 1.88 -0.04 -0.40; H -0.96 -1.64 -0.40; Si 1.72 -0.03 -1.96; Si -0.89 1.47 -1.96; Si -0.89 -1.53 -1.96; C 0.88 1.53 -2.59; C 0.88 -1.59 -2.60; C -1.82 -0.03 -2.60; H 1.76 3.06 -0.48; H 1.76 -3.12 -0.48; H -3.58 -0.03 -0.48; Si 1.76 3.06 -1.97; Si 1.76 -3.12 -1.97; Si -3.58 -0.03 -1.97"}, "structure with a surface bond to H opened": {"found": "Apart from the search, by a relaxation that began with the atom inside such a bond. Here one Si–H bond has gone from 1.49 to 3.54 Å, with that H 1.69 Å from the adatom. Any other method relaxed this structure. The adatom then moved by 0.6 Å in PBEsol, so the methods' structures may differ.", "nearest_neighbours_A": "1 H at 1.69, 1 H at 1.94, 1 H at 2.06, 1 Si at 2.53", "height_over_the_clean_slab's_outermost_atom_A": 0.71, "most_displaced_atom_of_the_slab": "H, by 2.33 Å, with its neighbours 1 V at 1.69 Å", "adatom's_Hirshfeld_moment_muB": 2.75, "atoms_around_the_adatom_A": "V 0.00 0.00 0.00; H 1.18 0.11 1.21; H 0.60 -1.70 -0.72; H -1.91 -0.22 -0.72; Si 0.64 1.29 -2.07; C -0.24 -0.23 -2.88; Si 0.64 -1.74 -2.27; Si -1.99 -0.22 -2.26; H 3.33 -0.23 -0.69; H -2.02 2.85 -0.70; H -2.01 -3.28 -0.70; C 2.42 1.32 -2.80; Si 3.31 -0.21 -2.18; C -0.23 2.85 -2.80; C 2.42 -1.75 -2.80; Si -2.00 2.86 -2.19"}}, "in_the_other_searches": {"PBEsol": {"lowest site": {"nearest_neighbours_A": "3 H at 1.89, 1 C at 2.26, 3 Si at 2.49", "size_of_the_adatom's_moment_muB": 3.44}, "saddle of the easiest hop": {"nearest_neighbours_A": "2 H at 1.86, 1 H at 2.36, 2 Si at 2.52", "size_of_the_adatom's_moment_muB": 3.74}}}, "clean_surface": {"band_edges_on_a_Γ_centred_3x3_mesh_from_the_vacuum_eV": {"r²SCAN+rVV10": [-6.13, -3.29], "HSE06+D3(BJ)": [-6.49, -3.07]}, "the_same_at_the_k_points_of_the_adatom's_runs,_which_can_miss_the_edges": {"r²SCAN+rVV10": [-6.13, -3.29], "HSE06+D3(BJ)": [-6.49, -3.07]}}, "free_atom": {"moment_muB": {"r²SCAN+rVV10": 5.0, "rev-vdW-DF2": 5.0, "PBEsol": 5.0, "HSE06+D3(BJ)": 5.0}, "has_fractional_occupations_in": ["rev-vdW-DF2", "PBEsol"], "note": "Each is that method's lowest state, while the real atom has 3 unpaired electrons (by ASE's table)."}, "notes_on_the_results": {"doubts": ["The search's lowest site opens no bond of the surface's caps. A separate start, with the atom inside one of the surface's bonds to H, ended with one Si–H bond open, 0.45 eV lower in r²SCAN+rVV10. So any barriers are those of a metastable adatom, and the barrier to that reaction wasn't calculated."]}, "run_times": ["r²SCAN+rVV10 relaxation of a clean slab (120 atoms): 69 s on 16 vCPUs (AMD EPYC).", "search for sites and paths on the learned potential PET-OMat-S v1.0.0 (121 atoms): 247 s on 16 vCPUs (AMD EPYC).", "r²SCAN+rVV10 single points that steer the search in the DFT code, 6 runs (121 atoms): 13 to 34 s each on one H100.", "search for sites and paths on the learned potential PET-OMat-S v1.0.0, corrected to the DFT points so far, 9 runs (121 atoms): 100 to 322 s each on 16 vCPUs (AMD EPYC, Intel Xeon).", "r²SCAN+rVV10 points that settle a minimum, and its search for lower states, in the DFT code, 2 runs (121 atoms): 73 to 90 s each on one H100.", "r²SCAN+rVV10 points that settle a saddle, and its search for lower states, in the DFT code, 4 runs (121 atoms): 37 to 102 s each on one H100.", "search for sites between the caps, on the learned potential PET-OMat-S v1.0.0 (121 atoms): 45 s on 16 vCPUs (AMD EPYC).", "search for sites between the caps, on the learned potential PET-MAD-S v1.6.0 (121 atoms): 60 s on 16 vCPUs (AMD EPYC).", "r²SCAN+rVV10 single point of a clean slab, with the search for lower states, in the DFT code (120 atoms): 82 s on 16 vCPUs (AMD EPYC).", "r²SCAN+rVV10 states of a free atom in the DFT code (1 atoms): 96 s on 8 vCPUs (AMD EPYC).", "r²SCAN+rVV10 single point of a clean slab, for its band edges, in the DFT code (120 atoms): 12 s on one H200.", "rev-vdW-DF2 relaxation of a clean slab, 2 runs (120 atoms): 32 to 186 s each on 16 vCPUs (Intel Xeon, Intel Xeon 6975P-C).", "rev-vdW-DF2 points that settle a minimum, and its search for lower states, in the DFT code, 2 runs (121 atoms): 33 to 38 s each on one H100.", "PBEsol relaxation of a clean slab, 2 runs (120 atoms): 14 to 62 s each on 16 vCPUs (AMD EPYC, Intel Xeon 6975P-C).", "PBEsol points that settle a minimum, and its search for lower states, in the DFT code, 3 runs (121 atoms): 31 to 50 s each on one H100.", "r²SCAN+rVV10 single points for the adatom's vibrations in the DFT code, 2 runs (121 atoms): 21 to 22 s each on one H100.", "rev-vdW-DF2 single point of a clean slab, with the search for lower states, in the DFT code (120 atoms): 129 s on 16 vCPUs (Intel Xeon).", "rev-vdW-DF2 states of a free atom in the DFT code (1 atoms): 82 s on 8 vCPUs (AMD EPYC).", "rev-vdW-DF2 points that settle a saddle, and its search for lower states, in the DFT code (121 atoms): 45 s on one H100.", "PBEsol single point of a clean slab, with the search for lower states, in the DFT code (120 atoms): 102 s on 16 vCPUs (Intel Xeon).", "PBEsol states of a free atom in the DFT code (1 atoms): 27 s on 8 vCPUs (AMD EPYC).", "PBEsol points that settle a saddle, and its search for lower states, in the DFT code (121 atoms): 61 s on one H100.", "PBEsol single points that steer the search in the DFT code, 2 runs (121 atoms): 15 s each on one H100.", "HSE06+D3(BJ) single point of a clean slab, with the search for lower states, in the DFT code (120 atoms): 382 s on 32 vCPUs (AMD EPYC).", "HSE06+D3(BJ) states of a free atom in the DFT code (1 atoms): 191 s on 8 vCPUs (Intel Xeon).", "HSE06+D3(BJ) single point of a clean slab, for its band edges, in the DFT code (120 atoms): 96 s on 32 vCPUs (AMD EPYC 9755).", "HSE06+D3(BJ) single points, with the search for lower states, in the DFT code (121 atoms): 72 s on one H100."]}